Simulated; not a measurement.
{"formula": "BaSrPt10", "space_group": "Pmmm", "property": "orbital make-up of the electronic states", "method": {"name": "r²SCAN, with Löwdin's projections of the states", "program": "our DFT code", "known_error": "In our tests on 61 crystals, our DFT code and VASP agreed within 0.05 eV on a centre and 1 point on a share nine times in ten, but another choice of orbitals often changes a share by 10 to 60% of itself, and typically moves a centre by 0.1 eV, or by 0.3 for an early metal's d and 0.7 for a metal's p."}, "notes": ["Our DFT code projects the states on free atoms' orbitals, made orthogonal by Löwdin's method, and our own script averages over energy, so counts and shares are approximate.", "A shell's centre is the mean energy of the middle 80% of its filled states, over all its element's atoms, and its marks are the means around their 10% and 90% points. Its count includes its share of the bonds, so a formally empty shell has one too.", "Energies are from the Fermi level, and states are counted down to −12 eV, or −17 for Ba 5p. A shell may have gaps between its marks, so its centre is a mean and needn't be a level. Weight in a distant band can pull a mark far out, and the centre too.", "Densities of states are of both spins, and are converged to about 5%, except beside narrow peaks and in dips. Those at the Fermi level are averaged over about 0.1 eV, so beside a steep edge they take in its tail.", "The rest of the states lies in shells that aren't named, such as most elements' outer s, or in no orbital, as between the atoms. Most metals' empty p shells aren't projected on, so their neighbours' counts and shares take in part of that weight.", "The empty d shells of Ba and Sr are projected on for the shares, and not for the counts.", "The d shells of Ba and Sr are wide enough to take in part of the neighbours' states, so their weight at the Fermi level can be too high.", "These states are calculated without spin–orbit coupling, which would split Ba 5p and Pt 5d."], "structure": {"cell": {"a": 4.337, "b": 5.509, "c": 9.557}, "sites": [["Ba", "1a", 0, 0, 0], ["Sr", "1g", 0, 0.5, 0.5], ["Pt", "1d", 0.5, 0, 0.5], ["Pt", "1f", 0.5, 0.5, 0], ["Pt", "2q", 0, 0, 0.3368], ["Pt", "2r", 0, 0.5, 0.1705], ["Pt", "4v", 0.5, 0.2516, 0.2539]], "relaxed_in": "r²SCAN", "starting_structure": "a calculated one from the Alexandria database"}, "values": {"filled_shells": {"Ba 5p": {"electrons_per_atom": 6.0, "centre_eV": -12.54, "lower_mark_eV": -12.7, "upper_mark_eV": -10.6}, "Pt 5d": {"electrons_per_atom": 9.0, "centre_eV": -3.06, "lower_mark_eV": -5.4, "upper_mark_eV": -0.9}}, "states_at_the_fermi_level_per_eV_per_atom": 0.52, "mean_states_per_eV_per_atom_in_ranges_from_the_fermi_level": {"−1.5 to 0 eV": 1.22, "−0.3 to 0 eV": 0.59, "0 to 0.3 eV": 0.65, "0 to 1.5 eV": 0.44}, "shares_at_the_fermi_level_percent": {"Pt 5d": 84, "Ba 5d": 1, "Sr 4d": 1, "the rest": 13}, "states_at_the_fermi_level_per_eV_per_atom_of_its_element": {"Ba 5d": 0.091, "Sr 4d": 0.087, "Pt 5d": 0.53}}, "ground_state": {"method": "r²SCAN", "program": "our DFT code", "energy_above_hull_meV_per_atom": 1, "magnetic_order": "none"}, "notes_on_the_results": {"notes": ["Within 1.5 eV of the Fermi level the density of states, per eV and atom and averaged over about 0.1 eV, is highest (1.95) at the lower end of that range. Within 1.5 eV of the Fermi level it is lowest (0.20) at +1.30 eV."]}, "run_times": {"this_property": ["Our DFT code, r²SCAN single point with density of states, 2 runs (12 atoms, 224 k-points, 1,260-point k-mesh for the density of states): 40 to 43 s each on 16 vCPUs (AMD EPYC).", "Of these, the runs added for the analysis of the shells (methods run: r²SCAN) used 11 vCPU-minutes.", "Of these, the runs added for the analysis of the Fermi level (methods run: r²SCAN) used 11 vCPU-minutes.", "A calculation may also rest on runs that weren't added for it."]}}